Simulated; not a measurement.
{"formula": "Ta5Mo4Au", "space_group": "P4/mmm", "property": "optical response and colour of a metal", "method": {"name": "r²SCAN", "program": "dft", "known_error": "In our tests on 21 metals, its reflectance near 633 nm missed the measured one by 4 percentage points in the median, but by 19 to 28 in copper, TiN and AuAl₂, and in an earlier test by 38 in VN."}, "notes": ["The spectrum is that of independent particles, without local fields or spin–orbit coupling. The free electrons' damping isn't calculated, but taken as 0.1 eV. The transitions between bands are smeared by 0.1 eV, and their lifetimes, which would smooth peaks and dips, are left out.", "A reflectance is a flat surface's at normal incidence, and the colour is that of its mirror reflection in daylight. They and ε are means over polarisations. The film is free-standing and has that mean ε, and the sunlight is AM1.5G. The sphere is far smaller than the wavelength, and a value for a range is a mean over photon energy. The dip is the lowest clear local minimum from 390 to 750 nm, and its place is only rough.", "The lowest plasmon is taken as the first energy at which ε₁ rises through zero with an ε₂ under 2, or under 5 if that zero is sharp. The strongest peak of energy loss can lie far higher. Over 8 eV ε₁ often grazes zero, so the plasmon can be many eV wide, and another zero could have counted. Its energy hasn't been tested against measurement."], "values": {"unscreened_plasma_energy_of_free_electrons_eV": 4.6, "least_unscreened_plasma_energy_over_polarisations_eV": 3.89, "polarisation_of_plasmon_and_onset": "across c", "lowest_plasmon_eV": 14.81, "interband_onset_eV": null, "reflectance_percent": {"450 nm": 50, "550 nm": 55, "633 nm": 59, "650 nm": 60}, "permittivity_at_633_nm": {"ε1": -2.7, "ε2": 24}, "dip_in_reflectance": {"wavelength_nm": 440, "reflectance_percent": 50}, "interband_ε2": {"0.5 eV": 93, "0.75 eV": 62, "1 eV": 45, "1.25 eV": 41, "1.5 eV": 31, "2 eV": 23, "3 eV": 19, "5 eV": 16}, "plasmonic_quality_−ε1/ε2_at_633_nm": 0.11, "colour_CIELAB": {"L*": 79, "a*": 2, "b*": 5, "C*": 5}, "sunlight_absorbed_by_an_opaque_piece_percent": 38, "daylight_through_a_10_nm_film_percent": 21, "width_of_hyperbolic_range_eV": 0.0, "absorption_of_a_small_sphere_in_water_um2_per_um3": {"400 to 700 nm": 12, "700 to 1350 nm": 4.0}, "mean_interband_ε2_from_800_to_2500_nm": 51}, "structure": {"cell": {"a": 3.252, "c": 15.999}, "sites": [["Ta", "1a", 0, 0, 0], ["Ta", "2g", 0, 0, 0.1992], ["Ta", "2g", 0, 0, 0.3921], ["Mo", "2h", 0.5, 0.5, 0.0997], ["Mo", "2h", 0.5, 0.5, 0.301], ["Au", "1d", 0.5, 0.5, 0.5]], "relaxed_in": "r²SCAN", "starting_structure": "a calculated one from the Alexandria database"}, "ground_state": {"method": "r²SCAN", "program": "dft", "energy_above_hull_meV_per_atom": 42, "magnetic_order": "none"}, "notes_on_the_results": {"notes": ["The free electrons' plasma energy is 4.60 eV (4.9 across c and 3.9 along c). The plasmon is given for light polarised across c, where the crystal conducts best. That polarisation's ε₁ first rises through zero at 2.36 eV, but with an ε₂ of 20 that is too damped to count as a plasmon. The lowest zero that is sharp, or has little loss, is the plasmon at 14.81 eV.", "For light polarised across c, the ε₂ of the transitions between bands is already over 1 at 0.3 eV, the lowest energy that is looked at, so no onset is given. A clear window, in which it stays under 1 just above the plasmon, is looked for only where the plasmon lies under 5 eV.", "At 633 nm, depending on the polarisation, it reflects 60% across c and 57% along c, a contrast of 3 points.", "The absorption of a small sphere of it in water has no strong, clear peak between 0.5 and 5 eV, but rises to 33 μm² per μm³ by 5 eV. The sphere's plasmon needs ε₁ near −3.5 and a small ε₂.", "From 4.18 eV to 4.38 eV, ε₁ is negative for one polarisation and positive for another, and that is the widest of several such stretches. But to count as hyperbolic it has to be larger in size than ε₂ in both, and no such range is 0.05 eV wide. Within that stretch it comes nearest at 4.24 eV, where ε is −1.1 + 20i across c and 0.91 + 18i along c."]}, "run_times": {"this_property": ["r²SCAN single point with independent-particle optics (10 atoms, 507 k-points, 168 bands, k·p interpolation between the k-points): 2.0 min on 4 vCPUs (AMD EPYC)."]}}